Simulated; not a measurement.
{"formula": "Ca2YAl9", "space_group": "R-3m", "property": "electric field gradients and quadrupole couplings", "method": {"name": "r²SCAN", "program": "dft", "known_error": "In our tests on 74 crystals, 83 quadrupole couplings of various elements lay typically 10% from the measured ones, and within 25% four times in five, though small ones can be far off."}, "notes": ["The gradients are for atoms at rest. Vzz is the tensor's principal value of largest size. A coupling is the size of eQVzz/h, for the isotope's tabulated quadrupole moment Q (Stone, IAEA, INDC(NDS)-0833, 2021). A site's number counts its element's sites in the structure's order."], "caution": "Some of these results are doubtful; see the notes after them.", "structure": {"cell": {"a": 5.571, "c": 26.643}, "sites": [["Ca", "6c", 0, 0, 0.1423], ["Y", "3a", 0, 0, 0], ["Al", "3b", 0, 0, 0.5], ["Al", "6c", 0, 0, 0.3349], ["Al", "18h", 0.1645, 0.8355, 0.2519]], "relaxed_in": "r²SCAN", "starting_structure": "a calculated one from the Alexandria database"}, "values": {"sites": {"Ca": {"Vzz_1e21_V_per_m2": -0.21, "asymmetry": 0.0, "isotope": "43Ca", "quadrupole_coupling_size_MHz": 0.203, "highest_NQR_line_MHz": 0.044}, "Y": {"Vzz_1e21_V_per_m2": 2.51, "asymmetry": 0.0}, "Al1": {"Vzz_1e21_V_per_m2": 0.87, "asymmetry": 0.0, "Vzz_axis": "along c", "isotope": "27Al", "quadrupole_coupling_size_MHz": 3.07, "highest_NQR_line_MHz": 0.922}, "Al2": {"Vzz_1e21_V_per_m2": -0.85, "asymmetry": 0.0, "Vzz_axis": "along c", "isotope": "27Al", "quadrupole_coupling_size_MHz": 3.0, "highest_NQR_line_MHz": 0.9}, "Al3": {"Vzz_1e21_V_per_m2": 0.32, "asymmetry": 0.11, "Vzz_axis": "at 87° to its shortest bond (to Al)", "isotope": "27Al", "quadrupole_coupling_size_MHz": 1.13, "highest_NQR_line_MHz": 0.337}}}, "ground_state": {"method": "r²SCAN", "program": "dft", "energy_above_hull_meV_per_atom": 33, "magnetic_order": "none"}, "notes_on_the_results": {"notes": ["At Al3, a coarser mesh of k-points changes the gradient by 8%.", "By Löwdin's projections, Al1's p orbital along the axis of Vzz holds 0.68 electrons, and the two across it 0.86 each on average; Al2's p orbital along the axis of Vzz holds 0.70 electrons, and the two across it 0.73 each on average; Al3's p orbital along the axis of Vzz holds 0.68 electrons, and the two across it 0.79 each on average. These counts move charge from anions to cations, so they compare only between sites with like neighbours, and to about 0.03 electron. In our tests an imbalance of under 0.2 electron followed the gradient poorly.", "At Ca and Y, a coarser mesh of k-points may change the gradient by up to a quarter, or by 0.04 × 10²¹ V/m² where it is small."]}, "run_times": {"this_property": ["r²SCAN single point with electric field gradients (12 atoms, 864 k-points): 7 s on 16 vCPUs (AMD EPYC).", "r²SCAN single point with electric field gradients (12 atoms, 392 k-points): 9 s on 4 vCPUs (AMD EPYC).", "r²SCAN single point (12 atoms, 392 k-points): 13 s on 4 vCPUs (AMD EPYC).", "Together these used 3.3 vCPU-minutes."]}}